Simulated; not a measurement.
{"formula": "BaPaTaS6", "space_group": "P-31c", "property": "band gap", "method": {"name": "HSE06, without phonons or spin–orbit coupling, but for the values that name the coupling", "program": "dft", "known_error": "In our three tests on gaps that end in an empty f level, HSE06 without spin–orbit coupling lay 0 to 1.1 eV above the measured optical gap."}, "notes": ["HSE06's band edges were sought on its k-mesh, at points where the ground state's bands lie at or near their edges, and where its own levels pointed to a narrower gap. So a place that symmetry doesn't fix is usually taken from those bands, and is only rough.", "The change that spin–orbit coupling makes to the gap is from HSE06 made self-consistent with it.", "Coordinates of k are in the reciprocal axes of the conventional cell.", "The remaining notes are on the crystal's structure and ground state.", "Few compounds of Pa have been made, so a missing competing phase is likelier than usual."], "structure": {"cell": {"a": 6.66, "c": 13.103}, "sites": [["Ba", "2b", 0, 0, 0], ["Pa", "2c", "1/3", "2/3", 0.25], ["Ta", "2d", "2/3", "1/3", 0.25], ["S", "12i", 0.0205, 0.3956, 0.6381]], "relaxed_in": "r²SCAN+rVV10", "starting_structure": "a calculated one from the Alexandria database"}, "values": {"band_gap_eV": 2.44, "gap_type": "indirect", "valence_top_at": "Γ", "conduction_bottom_at": "near k = (0.53, −0.07, 0.33)", "least_direct_gap_eV": 2.51, "least_direct_gap_at": "near k = (0.6, −0.22, 0.21)", "band_gap_with_spin_orbit_eV": 2.37, "least_direct_gap_with_spin_orbit_eV": 2.43}, "ground_state": {"method": "r²SCAN+rVV10", "program": "dft", "energy_above_hull_meV_per_atom": 52, "band_gap_eV": 1.79, "band_gap_with_spin_orbit_eV": 1.71, "magnetic_order": "none"}, "run_times": {"this_property": ["HSE06 single point with band energies, 2 runs (18 atoms, bands at 3 k-points): 84 s (32 k-points) and 86 s (12 k-points) on 16 vCPUs.", "HSE06+SOC single point with band energies (18 atoms, 12 k-points, bands at 3 k-points): 5.9 min on 32 vCPUs (Intel Xeon).", "Together these used 3.9 vCPU-hours."]}}